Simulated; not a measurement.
{"material": "amorphous Si₆₉Al₃₁ oxide", "family": "silicate glasses and oxynitrides", "design": {"base": "Si", "second": "Al", "second_percent": 31, "third": null, "third_percent": 0, "fourth": null, "fourth_percent": 0, "nitrogen": 0}, "nominal_atomic_percent": {"Al": 10.9, "O": 64.85, "Si": 24.25}, "method": "One cell of this glass, which learned potentials quenched from the melt and DFT then relaxed. One cell's values scatter about the glass's. Springs kept the hot anions from pairing. So fast a quench leaves more disorder than a real glass has, and the composition may really crystallise or unmix. VASP then calculated the cells in r²SCAN+rVV10 at one k-point, without spin. A cell counts as relaxed if no force is over 0.15 eV/Å. A learned potential proposes how the ions follow a strain or a field, and directions in which it slides are pinned. That can leave one cell's modulus a fifth too high. The moduli are Voigt's averages, an upper bound. Neighbours are counted within 1.32 times the cation's usual distance to its three nearest anions, and their means are over the cations. The mean bond length averages each kind of bond's median. The formation energy is from the elements' crystals and molecules, whose runs had their own cutoff and k-meshes, with no correction. The electrons' responses are plain r²SCAN's. The spectrum is of independent electrons on a finer mesh, with the empty bands raised by HSE06's shift. Tauc's line is fitted where α is 30,000 to 200,000 per cm, and no gap is given where it ends well below the cells' lowest transitions. The index is at 633 nm, from ε∞ in a finite field, with that spectrum's dispersion.", "check_against_measurements": {"summary": "Against measurements on dense films and bulk glasses of oxides and oxynitrides, this method's mean error, and its root-mean-square error in a change, were: density 1% low and 5% (45 cases); Young's modulus 18% low and 21% (29 cases); index 1% high and 3% (34 cases); dielectric constant κ 3% low and 37% (76 cases); Tauc gap 13% low and 23% (31 cases, and 1 with no value). Over amorphous materials of all sorts, they were 1% high and 2% for 50 bond lengths, and 1% high and 13% for 53 coordination numbers. No formation energy or thermal conductivity was compared.", "properties": {"density": {"bar": "met", "least_change_taken_as_resolved": "12%"}, "Young's modulus": {"bar": "missed, with an error in a change of 21% (23% among films), against a bar of 11% and 64% for predicting no change", "least_change_taken_as_resolved": "26%"}, "refractive index": {"bar": "missed, with an error in a change of 4.1% among films, against a bar of 3.5% and 19% for predicting no change", "least_change_taken_as_resolved": "7%"}, "dielectric constant κ": {"bar": "missed, with an error in a change of 37% (45% among films), against a bar of 15% and 90% for predicting no change", "least_change_taken_as_resolved": "57%"}, "Tauc gap": {"bar": "missed, with an error in a change of 23%, against a bar of 9% and 39% for predicting no change", "least_change_taken_as_resolved": "26%"}, "mean bond length": {"bar": "missed, with an error in a change of 2.7% among films, against a bar of 2% and 22% for predicting no change", "least_change_taken_as_resolved": "4%"}, "mean coordination number": {"bar": "missed, with an error in a change of 13% (15% among films), against a bar of 10% and 69% for predicting no change", "least_change_taken_as_resolved": "17%"}}}, "atoms_in_the_cell": {"Al": 10, "O": 63, "Si": 24}, "density_g_per_cm3": 2.499, "youngs_modulus_gpa": 72.322, "mean_coordination": 4.029, "mean_bond_length_angstrom": 1.658, "formation_energy_ev_per_atom": -2.986, "static_dielectric_constant": 4.922, "refractive_index": 1.53, "tauc_gap_ev": 6.486, "bulk_modulus_gpa": 40.953, "shear_modulus_gpa": 29.992, "electronic_dielectric_constant": 2.313, "hse06_gap_between_levels_at_gamma_ev": 6.192, "failures": [], "structure_from_the_learned_potential": {"cubic_cell_side_angstrom": 11.005, "positions_angstrom": {"Al": [[3.934, 0.532, 6.504], [8.64, 1.22, 0.673], [3.542, 4.193, 10.312], [6.766, 4.563, 3.318], [7.118, 3.239, 10.075], [4.886, 9.034, 8.264], [4.682, 1.757, 9.888], [9.884, 8.5, 3.092], [6.234, 3.675, 6.377], [0.166, 1.786, 2.106]], "O": [[7.738, 0.134, 7.372], [3.284, 9.466, 0.97], [5.71, 3.174, 3.235], [4.647, 0.561, 0.114], [8.011, 8.463, 10.174], [7.105, 4.579, 5.06], [0.538, 5.883, 7.79], [5.699, 5.824, 2.77], [8.584, 3.617, 9.212], [3.552, 9.909, 7.314], [4.934, 0.996, 8.02], [7.304, 7.109, 5.459], [1.503, 3.431, 5.043], [9.343, 5.251, 0.427], [3.118, 6.687, 2.555], [2.399, 1.068, 5.914], [4.18, 8.454, 9.674], [3.289, 2.141, 3.693], [10.455, 7.43, 10.554], [5.267, 3.51, 10.159], [10.4, 3.27, 1.739], [6.678, 1.587, 9.561], [0.665, 6.031, 1.499], [4.647, 7.109, 4.78], [9.601, 1.424, 10.276], [10.764, 7.538, 5.858], [8.331, 4.565, 2.718], [9.443, 0.947, 2.313], [0.513, 8.277, 3.447], [2.958, 2.48, 9.933], [0.819, 1.321, 3.636], [5.828, 9.226, 0.663], [0.94, 9.648, 7.508], [7.743, 10.822, 0.361], [2.565, 7.512, 7.749], [9.081, 1.081, 5.155], [9.127, 9.81, 3.795], [3.657, 4.724, 4.152], [4.832, 10.701, 2.666], [1.44, 6.07, 4.582], [7.909, 2.932, 0.708], [6.207, 9.154, 4.343], [2.158, 8.571, 5.417], [9.473, 7.579, 8.152], [7.132, 0.488, 3.526], [6.575, 5.134, 7.328], [0.351, 3.056, 9.485], [1.67, 9.272, 9.971], [2.953, 4.673, 0.862], [5.099, 0.292, 5.265], [9.769, 1.876, 7.622], [6.235, 10.061, 9.135], [2.788, 5.147, 6.617], [10.184, 9.793, 9.422], [1.142, 1.519, 0.684], [7.317, 2.431, 6.76], [5.641, 8.368, 6.906], [9.165, 5.585, 6.547], [2.887, 5.246, 9.136], [4.737, 3.042, 5.767], [2.475, 7.122, 0.083], [9.383, 7.425, 1.907], [1.208, 0.66, 9.158]], "Si": [[9.523, 8.318, 9.585], [10.245, 6.526, 0.874], [5.789, 10.676, 3.965], [5.918, 7.969, 5.39], [10.266, 6.632, 7.116], [4.45, 3.116, 4.172], [6.525, 0.524, 8.356], [2.256, 4.827, 5.156], [8.55, 1.42, 6.658], [4.653, 10.304, 1.118], [2.934, 8.581, 10.667], [9.042, 4.014, 1.427], [4.34, 6.207, 3.472], [2.279, 6.077, 1.269], [1.941, 1.892, 4.61], [7.004, 9.625, 10.661], [0.998, 7.62, 4.795], [1.361, 1.933, 10.157], [2.179, 5.93, 7.907], [9.814, 2.551, 9.137], [8.724, 0.342, 3.733], [0.717, 10.147, 9.044], [2.268, 8.91, 6.984], [7.593, 5.703, 6.195]]}}, "structure_relaxed_by_dft": {"cubic_cell_side_angstrom": 10.905, "positions_angstrom": {"Al": [[3.906, 0.599, 6.464], [8.533, 1.244, 0.616], [3.52, 4.169, 10.241], [6.754, 4.416, 3.357], [7.057, 3.317, 9.999], [4.882, 9.03, 8.191], [4.692, 1.767, 9.816], [9.8, 8.476, 3.084], [6.091, 3.49, 6.415], [0.171, 1.738, 2.045]], "O": [[7.864, 0.037, 7.396], [3.2, 9.43, 0.965], [5.672, 3.054, 3.2], [4.629, 0.634, 0.198], [7.857, 8.387, 9.986], [7.069, 4.294, 5.12], [0.545, 5.829, 7.707], [5.716, 5.702, 2.805], [8.516, 3.708, 9.127], [3.545, 9.858, 7.235], [4.871, 1.103, 7.961], [7.206, 6.865, 5.43], [1.452, 3.369, 4.966], [9.2, 5.251, 0.463], [3.133, 6.636, 2.517], [2.345, 1.024, 5.859], [4.142, 8.439, 9.579], [3.211, 2.058, 3.605], [10.315, 7.407, 10.428], [5.237, 3.554, 10.093], [10.383, 3.262, 1.679], [6.649, 1.648, 9.505], [0.621, 6.031, 1.501], [4.59, 6.993, 4.77], [9.516, 1.482, 10.14], [10.639, 7.426, 5.723], [8.343, 4.462, 2.815], [9.337, 0.979, 2.256], [0.54, 8.23, 3.347], [2.961, 2.469, 9.838], [0.745, 1.237, 3.595], [5.757, 9.176, 0.646], [0.92, 9.571, 7.383], [7.718, 10.707, 0.336], [2.562, 7.46, 7.657], [8.935, 1.218, 5.08], [9.13, 9.794, 3.853], [3.629, 4.622, 4.085], [4.743, 10.534, 2.717], [1.443, 6.002, 4.481], [7.84, 2.954, 0.724], [6.216, 9.004, 4.342], [2.164, 8.498, 5.326], [9.363, 7.523, 8.01], [7.058, 0.452, 3.465], [6.489, 4.933, 7.354], [0.389, 3.114, 9.409], [1.613, 9.222, 9.858], [2.879, 4.617, 0.878], [5.118, 0.252, 5.289], [9.698, 2.027, 7.505], [6.156, 10.108, 9.006], [2.78, 5.081, 6.531], [10.042, 9.752, 9.279], [1.152, 1.449, 0.643], [7.05, 2.123, 6.94], [5.619, 8.235, 6.891], [9.097, 5.422, 6.532], [2.892, 5.206, 9.049], [4.625, 2.901, 5.708], [2.443, 7.071, 0.059], [9.238, 7.441, 1.894], [1.18, 0.706, 8.99]], "Si": [[9.381, 8.274, 9.436], [10.107, 6.537, 0.867], [5.753, 10.518, 3.968], [5.88, 7.818, 5.382], [10.168, 6.547, 7.017], [4.381, 3.015, 4.095], [6.549, 0.715, 8.161], [2.224, 4.754, 5.081], [8.527, 1.355, 6.634], [4.587, 10.236, 1.14], [2.883, 8.542, 10.555], [9.0, 3.993, 1.457], [4.329, 6.111, 3.441], [2.234, 6.044, 1.259], [1.874, 1.822, 4.549], [6.899, 9.587, 10.496], [1.006, 7.553, 4.697], [1.372, 1.937, 10.036], [2.184, 5.882, 7.822], [9.748, 2.65, 9.05], [8.65, 0.392, 3.68], [0.678, 10.091, 8.909], [2.273, 8.854, 6.891], [7.52, 5.491, 6.212]]}}, "run_times": ["melt and quench on the learned potential PET-MAD-S 1.6 (with VASP's single points, to correct its pressure), 6 runs (97 to 102 atoms): 2,769 to 5,760 s each on 4 vCPUs (AMD EPYC, Intel Xeon).", "r²SCAN+rVV10 relaxation in VASP, 6 runs (97 to 102 atoms): 228 to 786 s each on 16 vCPUs (AMD EPYC, Intel Xeon).", "r²SCAN response to a field in VASP, 4 runs (97 to 102 atoms): 565 to 1,538 s each on 16 vCPUs (AMD EPYC, Intel Xeon).", "r²SCAN+rVV10 force constants in VASP, 4 runs (97 to 102 atoms): 450 to 543 s each on 16 vCPUs (AMD EPYC, Intel Xeon).", "r²SCAN+rVV10 elastic constants in VASP, 6 runs (97 to 102 atoms): 591 to 1,081 s each on 16 vCPUs (AMD EPYC, Intel Xeon).", "HSE06 levels in VASP, 4 runs (97 to 102 atoms): 86 to 143 s each on 16 vCPUs (AMD EPYC).", "r²SCAN optical spectrum in VASP, 4 runs (97 to 102 atoms): 434 to 539 s each on 16 vCPUs (AMD EPYC, Intel Xeon).", "r²SCAN response to a field in VASP (again, by damped steps, as the Born charges had missed their sum rule), 2 runs (97 to 102 atoms): 1,861 to 1,974 s each on 16 vCPUs (AMD EPYC)."]}